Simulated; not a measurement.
{"formula": "Ni5GaSi", "space_group": "P4/mmm", "property": "orbital make-up of the electronic states", "method": {"name": "r²SCAN, with Löwdin's projections of the states", "program": "our DFT code", "known_error": "In our tests on 61 crystals, our DFT code and VASP agreed within 0.05 eV on a centre and 1 point on a share nine times in ten, but another choice of orbitals often changes a share by 10 to 60% of itself, and typically moves a centre by 0.1 eV, or by 0.3 for an early metal's d and 0.7 for a metal's p."}, "notes": ["Our DFT code projects the states on free atoms' orbitals, made orthogonal by Löwdin's method, and our own script averages over energy, so counts and shares are approximate.", "A shell's centre is the mean energy of the middle 80% of its filled states, over all its element's atoms, and its marks are the means around their 10% and 90% points. Its count includes its share of the bonds, so a formally empty shell has one too.", "Energies are from the Fermi level, and states are counted down to −12 eV, or −17 for Ga 4s, Ga 4p and Si 3p. A shell may have gaps between its marks, so its centre is a mean and needn't be a level. Weight in a distant band can pull a mark far out, and the centre too.", "Densities of states are of both spins, and are converged to about 5%, except beside narrow peaks and in dips. Those at the Fermi level are averaged over about 0.1 eV, so beside a steep edge they take in its tail.", "The rest of the states lies in shells that aren't named, such as most elements' outer s, or in no orbital, as between the atoms. Most metals' empty p shells aren't projected on, so their neighbours' counts and shares take in part of that weight."], "caution": "The crystal's structure or ground state is in some doubt; see the notes after the results.", "structure": {"cell": {"a": 3.627, "c": 6.127}, "sites": [["Ni", "1a", 0, 0, 0], ["Ni", "4i", 0, 0.5, 0.28], ["Ga", "1c", 0.5, 0.5, 0], ["Si", "1b", 0, 0, 0.5]], "relaxed_in": "r²SCAN", "starting_structure": "a calculated one from the Alexandria database"}, "values": {"filled_shells": {"Ni 3d": {"electrons_per_atom": 8.9, "centre_eV": -1.78, "lower_mark_eV": -3.6, "upper_mark_eV": -0.5}, "Ga 4s": {"electrons_per_atom": 1.3, "centre_eV": -7.45, "lower_mark_eV": -9.3, "upper_mark_eV": -3.2}, "Ga 4p": {"electrons_per_atom": 2.6, "centre_eV": -3.92, "lower_mark_eV": -7.0, "upper_mark_eV": -1.7}, "Si 3p": {"electrons_per_atom": 3.2, "centre_eV": -4.18, "lower_mark_eV": -6.1, "upper_mark_eV": -1.2}}, "states_at_the_fermi_level_per_eV_per_atom": 0.71, "mean_states_per_eV_per_atom_in_ranges_from_the_fermi_level": {"−1.5 to 0 eV": 2.02, "−0.3 to 0 eV": 1.41, "0 to 0.3 eV": 0.36, "0 to 1.5 eV": 0.35}, "shares_at_the_fermi_level_percent": {"Ni 3d": 83, "Si 3p": 6, "Ga 4p": 2, "Ga 4s": 2, "the rest": 6}, "states_at_the_fermi_level_per_eV_per_atom_of_its_element": {"Ni 3d": 0.82, "Ga 4s": 0.095, "Ga 4p": 0.12, "Si 3p": 0.29}}, "ground_state": {"method": "r²SCAN", "program": "our DFT code", "energy_above_hull_meV_per_atom": 72, "magnetic_order": "ferromagnetic", "kind_of_order_is_decided_in_this_method": false}, "notes_on_the_results": {"notes": ["Within 1.5 eV of the Fermi level the density of states, per eV and atom and averaged over about 0.1 eV, is highest (2.99) at −0.85 eV. It stays above half of that from −1.93 to −0.53 eV, which reaches beyond those 1.5 eV. Within 1.5 eV of the Fermi level it is lowest (0.17) at +0.45 eV.", "The remaining notes are on the crystal's structure and ground state.", "The magnetic order is undecided, since the lowest states are too close to rank with confidence. DFT often gives a metal weak moments that the real one lacks, so this one's may not be real."]}, "run_times": {"this_property": ["Our DFT code, r²SCAN single point with density of states (7 atoms, 600 k-points, 3,564-point k-mesh for the density of states, spin-polarised): 45 s on 16 vCPUs (Intel Xeon)."]}}